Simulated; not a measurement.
{"formula": "CeRu2Si2", "space_group": "I4/mmm", "property": "relaxed structure and ground state", "method": {"name": "r²SCAN0", "program": "dft", "in_general": "The crystal is relaxed with density functional theory in a plane-wave PAW code, using r²SCAN0, a hybrid of r²SCAN with a quarter of exact exchange, with spin. DFT starts from a learned potential's guess (PET-MAD or PET-OMat) where that lies near the starting structure, and from the starting structure too where the guess goes far. A few collinear magnetic orders are tried wherever a moment survives, and the relaxation keeps the starting symmetry unless such an order lowers it. All this is at 0 K, for perfectly ordered crystals, without zero-point energy, spin–orbit coupling, a Hubbard U or long-range dispersion forces. Here r²SCAN relaxes each crystal first and searches its magnetic orders. r²SCAN0 then relaxes it again on a coarser k-mesh, and its energy is corrected to the usual mesh by the change that r²SCAN shows between the two. In HSE06, where we tested it, that leaves an error of about 2 meV per atom in an insulator, and up to 20 in a metal. Where both functionals give a crystal no moments and a gap of over 0.15 eV, and r²SCAN shows that the coarser mesh displaces its structure, that is corrected in the same way.", "caveats": ["Elemental Ce has several states of the f electrons in r²SCAN0, and we haven't checked that the lowest is found. So a formation energy is less sure than usual."]}, "notes": ["Ce's 4f electrons are in the valence. Functionals often place such levels poorly, and we haven't tested r²SCAN0 on them.", "r²SCAN0 began from r²SCAN's result, and ran on a coarser k-mesh. Its energy is corrected to the usual mesh by the change that r²SCAN shows between the two, which in a metal leaves it uncertain by 5 to 20 meV per atom.", "Elemental Ce has several states of the f electrons in r²SCAN0, and we haven't checked that the lowest is found. So a formation energy is less sure than usual."], "values": {"volume_Å3_per_atom": 17.34, "density_g_per_cm3": 7.63, "formation_energy_eV_per_atom": -1.18, "band_gap_eV": 0.0, "magnetic_order": "antiferromagnetic", "net_spin_moment_μB_per_formula_unit": 0.0, "largest_atomic_spin_moment_μB": 0.99}, "structure": {"cell": {"a": 4.204, "c": 9.814}, "sites": [["Ce", "2a", 0, 0, 0], ["Ru", "4d", 0, 0.5, 0.25], ["Si", "4e", 0, 0, 0.3564]], "relaxed_in": "r²SCAN0", "starting_structure": "a measured one from the Crystallography Open Database", "before_relaxation": {"space_group": "I4/mmm", "cell": {"a": 4.185, "c": 9.794}, "sites": [["Ce", "2a", 0, 0, 0], ["Ru", "4d", 0, 0.5, 0.25], ["Si", "4e", 0, 0, 0.3684]]}}, "measured": ["Measured at an unlisted temperature: a = 4.185 Å and c = 9.794 Å (Lejay et al., Journal of Crystal Growth 130, 238, 1993; COD 1527725). The relaxed volume is 1.1% larger. In the measured cell, the relaxed fractional coordinates put every atom within 0.12 Å of its measured place. One Si atom's nearest Si in the measured crystal lies at 2.58 Å, and in the relaxed one those two lie 2.82 Å apart. Either the calculation or the measurement may be at fault, since published coordinates are often much less sure than the cell."], "notes_on_the_results": {"notes": ["Relaxed CeRu₂Si₂: space group I4/mmm, 5 atoms in the primitive cell, 17.34 Å³ per atom, 7.63 g/cm³", "Neighbours: Ce has 8 Ru at 3.23 Å and 10 Si (8 at 3.29 and 2 at 3.50 Å). Ru has 4 Si at 2.35 Å, 4 Ru at 2.97 Å and 4 Ce at 3.23 Å. Si has 4 Ru at 2.35 Å, 1 Si at 2.82 Å and 5 Ce (4 at 3.29 and 1 at 3.50 Å).", "Formation energy: −1.180 eV per atom, from distorted fcc Ce (space group I4/mmm, ferromagnetic in the lowest state that our search found in r²SCAN0), hcp Ru (space group P6_3/mmc) and Si (space group Fd-3m).", "Magnetism: antiferromagnetic, with no net moment. Spins are opposed in all of the Ce–Ce pairs at 4.20 Å and in half at 5.74 Å. The spins form alternating (110) layers, 3.0 Å apart. The moments within atomic spheres, whose radii are about 0.4 of each atom's shortest bond and so grow with it, are Ce ±0.99 μB. r²SCAN searched the magnetic orders from six collinear starts, and its best with opposed spins was then relaxed in r²SCAN0, as were parallel spins. In r²SCAN0 it lies 160 meV per Ce below them, give or take 100 on these k-meshes. In r²SCAN itself, the best order with opposed spins lies 17.2 meV per Ce above parallel spins.", "r²SCAN had relaxed the crystal to 17.15 Å³ per atom.", "Band gap (r²SCAN0): none, so it is a metal."]}, "run_times": {"this_calculation": ["r²SCAN single point, 14 runs: from 6 s (5 atoms, 400 k-points, light settings) to 2.1 min (5 atoms, 12×12×12 k-mesh, spin-polarised) on 4 vCPUs (AMD EPYC), summing to 11 min.", "r²SCAN single point, 5 runs (spin-polarised): from 24 s (10 atoms, 256 k-points, light settings) to 8.6 min (20 atoms, 432 k-points) on 16 vCPUs (AMD EPYC), summing to 13 min.", "r²SCAN relaxation (5 atoms, 512 k-points, spin-polarised, 7 steps): 1.7 min on 4 vCPUs (AMD EPYC).", "r²SCAN0 single point, 4 runs (spin-polarised): from 2.3 min (5 atoms, 6×6×6 k-mesh) to 17 min (10 atoms, 108 k-points) on 16 vCPUs (AMD EPYC), summing to 29 min.", "PBEsol+U single point, 4 runs (spin-polarised): from 4 s (5 atoms, 32 k-points) to 7 s (10 atoms, 3×3×3 k-mesh) on 4 vCPUs (AMD EPYC), summing to 21 s.", "PBEsol+U search for the lowest filling of the orbitals, 2 runs (spin-polarised, light settings): 4 s (5 atoms, 32 k-points) and 14 s (10 atoms, 3×3×3 k-mesh) on 4 vCPUs (AMD EPYC).", "r²SCAN0 relaxation, 2 runs (spin-polarised, 5 steps): 18 min (5 atoms, 6×6×6 k-mesh) and 24 min (10 atoms, 108 k-points) on 16 vCPUs.", "Together these used 23 vCPU-hours."]}}